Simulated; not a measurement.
{"formula": "Y4Ga2C", "space_group": "I4/mmm", "property": "electric field gradients and quadrupole couplings", "method": {"name": "r²SCAN", "program": "dft", "known_error": "In our tests on 74 crystals, 83 quadrupole couplings of various elements lay typically 10% from the measured ones, and within 25% four times in five, though small ones can be far off."}, "notes": ["The gradients are for atoms at rest. Vzz is the tensor's principal value of largest size. A coupling is the size of eQVzz/h, for the isotope's tabulated quadrupole moment Q (Stone, IAEA, INDC(NDS)-0833, 2021). A site's number counts its element's sites in the structure's order."], "caution": "Some of these results are doubtful; see the notes after them.", "values": {"sites": {"Y1": {"Vzz_1e21_V_per_m2": -19.6, "asymmetry": 0.51}, "Y2": {"Vzz_1e21_V_per_m2": -9.93, "asymmetry": 0.0}, "Ga": {"Vzz_1e21_V_per_m2": 7.99, "asymmetry": 0.0, "Vzz_axis": "along c (towards a neighbouring Y)", "isotope": "69Ga", "quadrupole_coupling_size_MHz": 33.0, "highest_NQR_line_MHz": 16.5}, "C": {"Vzz_1e21_V_per_m2": 0.25, "asymmetry": 0.0}}}, "structure": {"cell": {"a": 4.885, "c": 14.126}, "sites": [["Y", "4c", 0, 0.5, 0], ["Y", "4e", 0, 0, 0.1728], ["Ga", "4e", 0, 0, 0.377], ["C", "2a", 0, 0, 0]], "relaxed_in": "r²SCAN", "starting_structure": "a calculated one from the Alexandria database"}, "ground_state": {"method": "r²SCAN", "program": "dft", "energy_above_hull_meV_per_atom": 102, "magnetic_order": "none"}, "notes_on_the_results": {"notes": ["By Löwdin's projections, Ga's p orbital along the axis of Vzz holds 0.72 electrons, and the two across it 0.96 each on average. These counts move charge from anions to cations, so they compare only between sites with like neighbours, and to about 0.03 electron. In our tests such counts followed large changes of a gradient, but not always those of about 10%.", "At Y1, Y2 and C, a coarser mesh of k-points may change the gradient by up to a quarter, or by 0.04 × 10²¹ V/m² where it is small.", "The remaining notes are on the crystal's structure and ground state.", "The ground state's bands, in r²SCAN, touch or overlap only slightly, and that functional can close a real gap."]}, "run_times": {"this_property": ["r²SCAN single point with electric field gradients (7 atoms, 2,304 k-points): 7 s on 16 vCPUs (AMD EPYC).", "r²SCAN single point with electric field gradients (7 atoms, 1,125 k-points): 26 s on 4 vCPUs (Intel Xeon).", "r²SCAN single point (7 atoms, 512 k-points): 25 s on 4 vCPUs (Intel Xeon).", "Together these used 5.3 vCPU-minutes."]}}